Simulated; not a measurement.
{"material": "amorphous Si₆₉H₂₁C₁₀ at 2.066 g/cm³", "family": "covalent amorphous films", "design": {"base": "Si", "second": "H", "second_percent": 21, "third": "C", "third_percent": 10, "fourth": null, "fourth_percent": 0, "packing": 91}, "nominal_atomic_percent": {"C": 10.0, "H": 21.0, "Si": 69.0}, "method": "One cell of this glass, which learned potentials quenched from the melt and DFT then relaxed. One cell's values scatter about the glass's. Springs hindered gas molecules from forming while it was hot, and where there is Si they also hinder any O from bonding to C or H. The density is an input. So fast a quench leaves far more dangling bonds than a real film has, and the composition may really crystallise or unmix. VASP then calculated the cells in r²SCAN+rVV10 at one k-point, without spin. A cell counts as relaxed if no force is over 0.15 eV/Å. A learned potential proposes how the ions follow a strain or a field, and directions in which it slides are pinned. That can leave one cell's modulus a fifth too high. The moduli are Voigt's averages, an upper bound. Neighbours are counted within 0.4 Å of the sum of their covalent radii but not across four-membered rings, and their means are over the atoms other than hydrogen. The mean bond length averages each kind of bond's median, and leaves out bonds to hydrogen. The formation energy is from the elements' crystals and molecules, whose runs had their own cutoff and k-meshes, with no correction. The electrons' responses are plain r²SCAN's. The spectrum is of independent electrons on a finer mesh, with the empty bands raised by HSE06's shift. The index is at 633 nm, from ε∞ in a finite field, with that spectrum's dispersion. A defect's absorption can pull a cell's index below √ε∞.", "check_against_measurements": {"summary": "Against measurements on deposited films, at their measured densities, this method's mean error, and its root-mean-square error in a change, were: Young's modulus 15% high and 31% (9 cases, and 4 with no value); index 31% high and 76% (10 cases, and 7 with no value); dielectric constant κ 4% low and 23% (13 cases, and 1 with no value). Over amorphous materials of all sorts, they were 1% high and 2% for 50 bond lengths, and 1% high and 13% for 53 coordination numbers. The index did no better than predicting no change. No formation energy or thermal conductivity was compared.", "properties": {"Young's modulus": {"bar": "missed, with an error in a change of 31%, against a bar of 22% and 143% for predicting no change", "least_change_taken_as_resolved": "37%"}, "dielectric constant κ": {"bar": "missed, with an error in a change of 23%, against a bar of 15% and 40% for predicting no change", "least_change_taken_as_resolved": "27%"}, "mean bond length": {"bar": "missed, with an error in a change of 2.7% among films, against a bar of 2% and 22% for predicting no change", "least_change_taken_as_resolved": "4%"}, "mean coordination number": {"bar": "missed, with an error in a change of 13% (15% among films), against a bar of 10% and 69% for predicting no change", "least_change_taken_as_resolved": "17%"}}, "failed": {"refractive index": "an error in a change of 76%, against a bar of 3.5% and 18% for predicting no change"}}, "caution": "Some of these results are doubtful; see the notes after them.", "atoms_in_the_cell": {"C": 12, "H": 24, "Si": 79}, "density_g_per_cm3": 2.066, "youngs_modulus_gpa": 98.389, "mean_coordination": 3.967, "mean_bond_length_angstrom": 2.283, "formation_energy_ev_per_atom": 0.158, "pressure_gpa": -1.677, "static_dielectric_constant": 11.975, "refractive_index": 3.733, "bulk_modulus_gpa": 57.799, "shear_modulus_gpa": 40.446, "electronic_dielectric_constant": 10.458, "hse06_gap_between_levels_at_gamma_ev": 0.95, "failures": [], "structure_from_the_learned_potential": {"cubic_cell_side_angstrom": 12.426, "positions_angstrom": {"C": [[5.138, 9.667, 6.889], [7.637, 6.135, 6.965], [7.565, 2.399, 5.714], [5.628, 10.962, 10.248], [4.246, 1.346, 10.037], [5.638, 0.109, 7.707], [6.356, 9.027, 7.701], [7.333, 1.093, 10.002], [2.185, 1.097, 6.78], [8.293, 10.875, 8.735], [11.063, 5.044, 6.97], [2.842, 11.36, 8.811]], "H": [[2.671, 0.414, 6.082], [1.359, 3.417, 7.594], [3.365, 4.315, 8.447], [7.768, 3.317, 6.261], [7.852, 2.56, 4.675], [11.769, 4.22, 6.918], [3.839, 2.529, 4.587], [0.367, 7.772, 0.835], [11.292, 2.414, 7.046], [10.873, 5.288, 8.019], [8.526, 6.267, 7.584], [7.885, 6.366, 5.935], [3.247, 4.861, 4.524], [5.014, 6.805, 6.811], [10.126, 4.719, 6.523], [2.885, 9.681, 1.359], [5.464, 1.144, 7.391], [8.831, 4.929, 4.95], [1.449, 1.683, 6.234], [6.49, 2.214, 5.729], [2.949, 1.786, 7.143], [3.677, 2.012, 9.379], [7.342, 5.086, 7.016], [8.738, 2.946, 8.635]], "Si": [[10.08, 5.768, 11.528], [4.471, 11.265, 4.155], [4.47, 4.796, 0.26], [12.376, 0.074, 1.012], [11.702, 11.723, 7.446], [4.03, 7.553, 10.302], [8.529, 0.969, 6.461], [3.212, 9.91, 7.597], [3.352, 6.9, 0.089], [6.694, 2.128, 1.911], [2.254, 10.615, 10.499], [7.478, 10.94, 1.948], [11.311, 1.204, 4.017], [5.561, 11.386, 6.23], [1.437, 0.119, 8.194], [1.579, 9.545, 2.451], [6.218, 7.121, 7.635], [4.38, 9.799, 11.088], [11.757, 10.134, 5.749], [1.616, 6.561, 7.032], [7.456, 0.159, 8.36], [6.202, 4.383, 11.09], [5.95, 6.364, 9.791], [7.35, 7.299, 0.719], [8.935, 8.305, 4.277], [8.18, 9.744, 7.19], [5.916, 0.043, 2.617], [3.558, 3.678, 3.676], [0.979, 0.94, 2.953], [6.95, 5.774, 2.625], [1.886, 4.541, 8.402], [11.027, 11.247, 3.745], [9.624, 7.342, 9.821], [8.862, 10.522, 3.7], [6.876, 12.079, 11.21], [2.711, 3.305, 12.383], [12.344, 6.286, 3.674], [10.179, 0.633, 0.175], [5.398, 4.085, 2.285], [4.265, 8.941, 0.809], [2.349, 8.005, 8.676], [8.732, 11.209, 0.048], [2.169, 11.353, 3.842], [10.178, 8.423, 6.287], [4.819, 8.899, 5.138], [1.955, 7.283, 3.002], [7.827, 11.364, 5.539], [12.303, 4.38, 2.088], [0.84, 8.724, 10.306], [8.824, 2.28, 9.972], [1.456, 0.055, 11.655], [0.493, 1.419, 10.011], [10.227, 6.886, 2.97], [1.831, 3.044, 2.188], [10.633, 0.842, 10.306], [9.655, 7.353, 0.796], [1.714, 9.88, 5.695], [8.927, 2.458, 1.044], [9.031, 4.964, 3.484], [2.69, 7.784, 5.15], [11.814, 6.538, 6.137], [3.46, 1.23, 11.764], [12.247, 5.08, 12.102], [6.865, 9.776, 9.435], [7.504, 7.815, 10.721], [8.524, 3.958, 11.637], [10.142, 11.182, 9.2], [10.375, 9.475, 0.14], [10.967, 9.242, 10.304], [6.607, 7.769, 3.944], [5.487, 0.737, 0.363], [10.851, 1.185, 6.342], [10.362, 3.133, 2.756], [1.102, 3.7, 10.635], [4.538, 12.131, 9.169], [11.928, 10.359, 1.721], [1.038, 7.131, 12.088], [5.867, 2.099, 10.565], [6.287, 8.951, 1.948]]}}, "structure_relaxed_by_dft": {"cubic_cell_side_angstrom": 12.426, "positions_angstrom": {"C": [[5.139, 9.677, 6.917], [7.522, 6.052, 6.847], [7.595, 2.386, 5.679], [5.633, 10.961, 10.27], [4.248, 1.367, 10.036], [5.649, 0.123, 7.715], [6.373, 9.017, 7.723], [7.34, 1.126, 10.019], [2.187, 1.104, 6.775], [8.297, 10.888, 8.758], [11.115, 4.92, 6.815], [2.831, 11.379, 8.846]], "H": [[2.688, 0.402, 6.101], [1.367, 3.413, 7.639], [3.381, 4.361, 8.486], [7.83, 3.322, 6.189], [7.888, 2.492, 4.629], [11.833, 4.14, 6.555], [3.895, 2.458, 4.532], [0.409, 7.831, 0.852], [11.259, 2.401, 7.149], [11.029, 4.966, 7.906], [8.414, 5.987, 7.477], [7.821, 6.353, 5.846], [3.225, 4.765, 4.63], [4.949, 6.877, 6.837], [10.143, 4.638, 6.405], [2.914, 9.692, 1.417], [5.459, 1.164, 7.409], [8.81, 4.938, 4.937], [1.447, 1.667, 6.199], [6.512, 2.226, 5.703], [2.941, 1.816, 7.129], [3.64, 1.999, 9.371], [7.071, 5.055, 6.775], [8.778, 2.986, 8.67]], "Si": [[10.074, 5.824, 11.546], [4.479, 11.25, 4.173], [4.469, 4.823, 0.266], [12.385, 0.078, 1.038], [11.715, 11.715, 7.493], [4.038, 7.573, 10.274], [8.538, 0.96, 6.468], [3.213, 9.931, 7.615], [3.358, 6.915, 0.045], [6.658, 2.159, 1.896], [2.252, 10.623, 10.539], [7.465, 10.959, 1.953], [11.323, 1.229, 4.062], [5.572, 11.394, 6.242], [1.441, 0.147, 8.217], [1.528, 9.478, 2.529], [6.208, 7.111, 7.617], [4.385, 9.796, 11.109], [11.758, 10.147, 5.765], [1.58, 6.604, 7.051], [7.457, 0.165, 8.378], [6.222, 4.407, 11.103], [5.951, 6.368, 9.777], [7.348, 7.335, 0.693], [8.927, 8.324, 4.298], [8.196, 9.756, 7.205], [5.91, 0.069, 2.659], [3.569, 3.654, 3.695], [0.985, 0.948, 2.978], [6.97, 5.813, 2.608], [1.897, 4.572, 8.403], [11.032, 11.265, 3.763], [9.653, 7.241, 9.682], [8.865, 10.532, 3.694], [6.868, 12.1, 11.232], [2.71, 3.333, 12.388], [12.339, 6.345, 3.686], [10.187, 0.652, 0.21], [5.392, 4.137, 2.3], [4.243, 8.943, 0.837], [2.334, 8.031, 8.694], [8.734, 11.233, 0.07], [2.176, 11.345, 3.831], [10.158, 8.445, 6.318], [4.805, 8.861, 5.182], [2.001, 7.215, 2.996], [7.83, 11.358, 5.547], [12.31, 4.402, 2.138], [0.817, 8.743, 10.325], [8.852, 2.302, 10.002], [1.467, 0.083, 11.677], [0.503, 1.455, 10.024], [10.232, 6.946, 2.985], [1.839, 3.053, 2.201], [10.649, 0.837, 10.333], [9.643, 7.386, 0.826], [1.716, 9.896, 5.715], [8.918, 2.47, 1.069], [9.052, 4.998, 3.48], [2.662, 7.786, 5.159], [11.771, 6.535, 6.126], [3.478, 1.265, 11.779], [12.232, 5.113, 12.153], [6.874, 9.767, 9.456], [7.556, 7.787, 10.691], [8.544, 3.987, 11.678], [10.153, 11.169, 9.235], [10.36, 9.482, 0.126], [10.928, 9.18, 10.293], [6.601, 7.796, 3.957], [5.479, 0.711, 0.404], [10.863, 1.183, 6.398], [10.372, 3.14, 2.781], [1.097, 3.751, 10.651], [4.54, 12.138, 9.18], [11.909, 10.35, 1.721], [1.043, 7.155, 12.104], [5.867, 2.154, 10.479], [6.284, 8.967, 1.966]]}}, "notes_on_the_results": {"known_limit": "A later test found that the cells of amorphous Si₆₉H₂₁C₁₀ at 2.066 g/cm³ (a packing of 91) have partly unmixed. On average, Si is 94% of the atoms in a cell's richer half and 49% in the other, where a random mix would give about 76% and 62%. The means over the cells may therefore depend on their size, and needn't be a uniform film's. "}, "run_times": ["melt and quenches on learned NEPs in LAMMPS, and an anneal on PET-MAD-S 1.6, 6 runs (113 to 116 atoms): 3,147 to 6,275 s each on 4 vCPUs (AMD EPYC, Intel Xeon).", "r²SCAN+rVV10 relaxation in VASP, 6 runs (113 to 116 atoms): 353 to 1,254 s each on 16 vCPUs (AMD EPYC, Intel Xeon).", "r²SCAN response to a field in VASP, 4 runs (114 to 116 atoms): 716 to 1,497 s each on 16 vCPUs (AMD EPYC, Intel Xeon).", "r²SCAN+rVV10 force constants in VASP, 4 runs (114 to 116 atoms): 520 to 851 s each on 16 vCPUs (AMD EPYC, Intel Xeon).", "r²SCAN+rVV10 elastic constants in VASP, 6 runs (113 to 116 atoms): 705 to 1,360 s each on 16 vCPUs (AMD EPYC, Intel Xeon).", "HSE06 levels in VASP, 4 runs (114 to 116 atoms): 106 to 129 s each on 16 vCPUs (AMD EPYC, Intel Xeon).", "r²SCAN optical spectrum in VASP, 4 runs (114 to 116 atoms): 469 to 653 s each on 16 vCPUs (AMD EPYC, Intel Xeon)."]}